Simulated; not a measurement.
{"formula": "Sr2BiCu3O6", "space_group": "P4/mmm", "property": "refractive index and optical absorption", "method": {"name": "r²SCAN by independent particles, moved to HSE06's gap, without excitons, local fields, phonons or spin–orbit coupling", "program": "dft", "known_error": "We have no test on magnets, and in our tests on 54 other crystals with direct gaps over 1.2 eV, it missed the refractive index measured below the gap by 3% on average."}, "notes": ["The onsets share the error of HSE06's gap. In our tests on nine magnetic oxides of copper, HSE06's gap was always wider than the measured one, by 1.4 eV on average.", "The remaining notes are on the crystal's structure and ground state.", "r²SCAN binds monovalent Cu in oxides too weakly against divalent Cu and the metal, by about 0.1 eV for each Cu atom in our test against measurement. So it makes Cu₂O unstable against CuO and Cu, though the real one is stable.", "r²SCAN can choose the wrong magnetic order, or give one to a crystal that really has none."], "caution": "Some of these results are doubtful; see the notes after them.", "structure": {"cell": {"a": 3.818, "c": 11.679}, "sites": [["Sr", "2g", 0, 0, 0.3051], ["Bi", "1a", 0, 0, 0], ["Cu", "1d", 0.5, 0.5, 0.5], ["Cu", "2h", 0.5, 0.5, 0.1517], ["O", "2h", 0.5, 0.5, 0.3464], ["O", "4i", 0, 0.5, 0.1363]], "relaxed_in": "r²SCAN", "starting_structure": "a calculated one from the Alexandria database"}, "values": {"refractive_index_at_long_wavelengths": 2.32, "electronic_permittivity": 5.38, "refractive_index_at_589_nm": 2.5, "refractive_index_at_589_nm_by_polarisation": {"across c": 2.64, "along c": 2.21}, "birefringence_at_long_wavelengths": 0.292, "birefringence_at_589_nm": 0.434, "abbe_number": null, "onset_of_direct_absorption_at_1_per_μm_eV": 2.59, "onset_above_band_gap_eV": 0.28, "onset_of_direct_absorption_at_10_per_μm_eV": 3.15, "direct_absorption_at_589_nm_per_μm": 0, "efficiency_of_an_ideal_solar_cell_0.5_μm_thick_by_direct_absorption_percent": 9.0}, "ground_state": {"method": "r²SCAN", "program": "dft", "energy_above_hull_meV_per_atom": 81, "magnetic_order": "antiferromagnetic"}, "notes_on_the_results": {"notes": ["Every transition is moved up by 2.01 eV, which makes the least direct gap 2.58 eV, as in HSE06. The band gap in HSE06 is 2.30 eV, and without phonons nothing is absorbed between the two.", "The transition across r²SCAN's least direct gap is weak: its Kane energy 2|p|²/m is 0.02 eV, as a mean over polarisations (0.02 across c and 0.00 along c). Several states lie at each end, and the Kane energy is summed over those at one end. The first transition at that point whose mean Kane energy is 1 eV or more lies 2.36 eV higher.", "Some polarisation reaches 1 per μm at 2.58 eV, and at 2.67 eV all of them do, a spread of 0.09 eV. By axis, it is first reached at 2.58 eV across c and 2.67 eV along c.", "Up to 10 eV, the mean ε₂, smoothed by 0.1 eV, has peaks of 8.8 at 3.4 eV, 5.4 at 5.5 eV and 5.0 at 7.5 eV.", "The mean index rises by 0.2545 from 656 to 486 nm, for an Abbe number of 5.9, which doesn't count, since the crystal absorbs at or near those wavelengths.", "Sunlight (AM1.5G) offers 8.9 mA/cm² above the band gap of 2.30 eV, of which a film 500 nm thick on a mirror, with no reflection at its front, absorbs 4.9 by direct transitions. With only the radiative loss of a perfect absorber with that gap, a film's efficiency would be 9.0%. That is as uncertain as the absorption near the edge.", "The shift exceeds the gap that it corrects, so the strength of the absorption near the edge is uncertain. Where that absorption is strong, the index is uncertain too, even at long wavelengths. In a magnet one shift for all transitions is crude, and those within an ion's own shell, which colour many such crystals, are missing. If p, d or f levels of Bi form a band edge, spin–orbit coupling mixes them, which can brighten a weak or forbidden transition, though not one that parity forbids, and can shrink the spread between polarisations.", "The remaining notes are on the crystal's structure and ground state.", "Without a U, the gap in r²SCAN of a compound with moments on an open d shell can be several times too narrow."]}, "run_times": {"this_property": ["HSE06 single point with band energies (24 atoms, 32 k-points, bands at 1 k-point, spin-polarised): 75 s on 16 vCPUs (AMD EPYC).", "r²SCAN single point with independent-particle optics (24 atoms, 128 k-points, 221 bands, k·p interpolation between the k-points, spin-polarised): 81 s on 16 vCPUs (AMD EPYC).", "r²SCAN single point with independent-particle optics (24 atoms, 128 k-points, 1 k-point for the optics, 51 empty bands, spin-polarised): 38 s on 16 vCPUs (AMD EPYC).", "Together these used 52 vCPU-minutes."]}}